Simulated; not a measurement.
{"formula": "Pd2MnIn", "space_group": "Pmmm", "property": "altermagnetism and spin splitting", "method": {"name": "r²SCAN", "program": "dft", "known_error": "Its classing of a given order agreed with a second analysis for all 137 antiferromagnets in our tests, so it is as sure as the calculated order and structure."}, "notes": ["In the calculated order, spins are opposed in all of the Mn–Mn pairs at 3.01 Å and in none at 3.48 Å. The real crystal's pattern can be another.", "The remaining notes are on the crystal's structure and ground state.", "r²SCAN can give a metal moments that are too large, or that the real one lacks, and can choose the wrong order."], "caution": "The crystal's structure or ground state is in some doubt; see the notes after the results.", "structure": {"cell": {"a": 3.01, "b": 3.481, "c": 6.173}, "sites": [["Pd", "2q", 0, 0, 0.2369], ["Mn", "1f", 0.5, 0.5, 0], ["In", "1h", 0.5, 0.5, 0.5]], "relaxed_in": "r²SCAN", "starting_structure": "a calculated one from the Alexandria database"}, "values": {"is_altermagnet": false, "largest_spin_moment_within_a_sphere_μB": 4.19}, "measured": ["Measured on Pd2MnIn (Fm-3m): ordered moment 4.3 μB (powder, for Mn, neutron diffraction).", "Measured on Pd2MnIn (cubic, Fm-3m): ordered moment 4.3 μB (for Mn, 4.2 K).", "Measured on MnInPd2 (Fm-3m): ordered moment 4.3 μB (for Mn, by neutron diffraction)."], "ground_state": {"method": "r²SCAN", "program": "dft", "energy_above_hull_meV_per_atom": 26, "magnetic_order": "antiferromagnetic"}, "notes_on_the_results": {"notes": ["It isn't an altermagnet, since a translation takes one spin's atoms to the other's, which makes the two spins' bands the same at every k-point. None of the orders that were searched is one.", "The remaining notes are on the crystal's structure and ground state.", "The crystal's relaxation began in space group P4/mmm with 4 atoms in the primitive cell, and didn't keep that symmetry.", "The crystal lies 26 meV per atom above another structure of this formula, one from the Materials Project in space group Fm-3m.", "Against the structure on which the magnetic orders were first compared, the lowest one's relaxation strains the crystal by up to 7.9%."]}}